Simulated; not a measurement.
{"formula": "YF3", "space_group": "P6_3/mmc", "property": "elastic stiffness", "method": {"name": "r²SCAN, from the stresses under strains of about 1% with the atoms relaxed, at 0 K", "program": "dft", "known_error": "In our tests of r²SCAN on semiconductors and insulators without moments, the bulk modulus was typically 6% from the measured one (167 crystals), and the shear modulus 4%, mostly too high (57)."}, "notes": ["The constants are the independent ones, in Voigt's notation, with x along a and y in the plane of a and b.", "The remaining notes are on the crystal's structure and ground state.", "The gap of a halide in r²SCAN is typically 25 to 35% too narrow, by our tests."], "values": {"bulk_modulus_GPa": null, "shear_modulus_GPa": null, "young_modulus_GPa": null, "poisson_ratio": null, "elastically_stable": false, "elastic_constants_GPa": {"C11": 149, "C12": 196, "C13": 70.6, "C33": 315, "C44": 33.9}, "density_g_per_cm3": 5.25}, "measured": ["Measured on YF3 (orthorhombic YF3 type, Pnma): density 5.069 g/cm³ (X-ray density, X-ray diffraction).", "Measured on YF3 (Pnma): density 5.069 g/cm³.", "Measured on YF3 (orthorhombic, Pnma): density 5 g/cm³."], "structure": {"cell": {"a": 3.921, "c": 6.934}, "sites": [["Y", "2c", "1/3", "2/3", 0.25], ["F", "2b", 0, 0, 0.25], ["F", "4f", "1/3", "2/3", 0.5772]], "relaxed_in": "r²SCAN", "starting_structure": "a calculated one from the Open Quantum Materials Database"}, "ground_state": {"method": "r²SCAN", "program": "dft", "energy_above_hull_meV_per_atom": 67, "magnetic_order": "none"}, "notes_on_the_results": {"notes": ["The crystal is mechanically unstable, and has no moduli: the strain ε₆ lowers its energy.", "The remaining notes are on the crystal's structure and ground state.", "The crystal lies 67 meV per atom above another structure of this formula, a measured one (COD 4124705) in space group Pnma."]}, "run_times": {"this_property": ["r²SCAN relaxation in a fixed cell for the elastic constants, 3 runs (8 atoms, 320 k-points, 3 steps): 6 to 7 s each on 4 vCPUs (AMD EPYC), summing to 20 s.", "r²SCAN relaxation in a fixed cell for the elastic constants, 2 runs (8 atoms, 320 k-points, 5 steps): 7 s each on 16 vCPUs.", "Together these used 5.1 vCPU-minutes."]}}